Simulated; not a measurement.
{"formula": "Pd6SbAs2", "space_group": "C2/m", "property": "plasma frequency and Fermi velocity", "method": {"name": "r²SCAN", "program": "The DFT code and BoltzTraP2 26.3.1", "known_error": "In our tests on 28 metals, its plasma frequencies missed the measured ones by 13% in the median and were mostly too high, most of all in the magnets Fe and FeSn, at 1.7 and 2.6 times the measured."}, "notes": ["BoltzTraP2 interpolated the bands from 3400 irreducible k-points. The sums over the Fermi surface are at 300 K, without spin–orbit coupling. The plasma frequency is Drude's, unscreened. All electrons are taken to have one mean free path λ, which isn't calculated. Correlations that make electrons heavier are left out."], "caution": "The crystal's structure or ground state is in some doubt; see the notes after the results.", "structure": {"cell": {"a": 10.221, "b": 3.663, "c": 8.062, "beta": 101.75}, "sites": [["Pd", "4i", -0.0176, 0, 0.3266], ["Pd", "4i", 0.3207, 0, 0.7288], ["Pd", "4i", 0.3363, 0, 0.0887], ["Sb", "2a", 0, 0, 0], ["As", "4i", 0.3465, 0, 0.4191]], "relaxed_in": "r²SCAN", "starting_structure": "a calculated one from the Alexandria database"}, "values": {"plasma_frequency_eV": 3.85, "rms_fermi_velocity_1e5_m_per_s": 4.58, "resistivity_times_mean_free_path_1e-16_ohm_m2": 16.7, "lowest_plasma_frequency_eV": 3.31, "highest_plasma_frequency_eV": 4.54, "resistivity_times_mean_free_path_along_best_axis_1e-16_ohm_m2": 13.5, "resistivity_times_mean_free_path_along_worst_axis_1e-16_ohm_m2": 20.3}, "ground_state": {"method": "r²SCAN", "program": "dft", "energy_above_hull_meV_per_atom": 101, "magnetic_order": "none"}, "notes_on_the_results": {"notes": ["The plasma frequency is 4.54 eV at 6° from c, 3.58 along b and 3.31 at 6° from the normal to the bc plane, with a root mean square of 3.85. On their own k-mesh, these sums have 0.44 states per eV and atom at the Fermi level.", "The resistivity times λ is 13.5 × 10⁻¹⁶ Ω m² at 11° from c, 17.7 along b and 20.3 at 11° from the normal to the bc plane, with a harmonic mean of 16.7.", "The remaining notes are on the crystal's structure and ground state.", "The crystal's relaxation moved far from the starting structure."]}, "run_times": {"this_property": ["r²SCAN single point with band energies, 9 runs (9 atoms, 384 k-points): from 20 s (bands at 148 k-points) to 1.8 min (bands at 1,134 k-points) on 16 vCPUs (Intel Xeon), summing to 6.0 min.", "BoltzTraP2, band interpolation and Boltzmann transport, 3 runs (9 atoms, 5 bands): from 4 s (148 irreducible k-points) to 10 s (1,067 irreducible k-points) on 4 vCPUs (AMD EPYC), summing to 19 s.", "BoltzTraP2, band interpolation and Boltzmann transport (9 atoms, 5 bands, 3,400 irreducible k-points): 28 s on 32 vCPUs (Intel Xeon).", "Together these used 1.9 vCPU-hours."]}}